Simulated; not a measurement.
{"property": "binding energies and charge levels of a defect pair", "host": "crystalline InGaZnO₄, with Ga and Zn ordered in rows", "formula": "InGaZnO4", "space_group": "P2/m", "defect": "Zn on a site of Ga next to a vacancy of Ga", "symbol": "Zn_Ga–v_Ga", "method": "The defects' values and the gaps are calculated by DFT, and not measured. The main ones are the hybrid HSE06's, with PBE0's and r²SCAN's beside them where those were obtained. The program is the DFT code (and for some runs version 0.2.0), a plane-wave PAW code, at 420 eV, with one mean-value k-point in each supercell. In every functional the cell is held at r²SCAN's lattice, and the host's sites and the distances between them are r²SCAN's. At each charge r²SCAN relaxed many starts in the small cell (sites, bonds made or broken, spins and random moves), and the best of those in the main cell. HSE06 then relaxed the best few at the charges that might be stable, with further starts where a carrier might settle on one atom. PBE0, whose gap is wider, relaxed HSE06's lowest states again. Charged cells have Kumagai and Oba's correction (Phys. Rev. B 89, 195205), by our own code, with the static permittivity. Band edges are the perfect crystal's in the same functional, a hybrid's from a coarse mesh plus r²SCAN's change to a fine one, and they aren't shifted to the measured gap. As a check of the size, r²SCAN's lowest structures were relaxed again in the large cell. There is no spin–orbit coupling, dispersion term or vibrational energy. Each run's spin is collinear and fixed. Open shells with no net spin were tried only on dangling bonds in a covalent crystal, or where some moments had turned over by themselves. Holes on separate anions were mostly tried only with parallel spins, so their net spin is undecided.", "known_error": "Against 60 measured levels of pairs, most of them in Si and none a deep one in an oxide, this method's HSE06 missed by 0.09 eV on average and by at most 0.42, so close levels or spins may be in the wrong order, and 14 of the 60 came out metastable or at or beyond a band's edge. Against 18 measured binding energies HSE06 missed by 0.21 eV on average and by at most 0.74, nearly always binding too strongly. Other functionals' values weren't checked against measurements. Levels in wide-gap oxides and nitrides are probably less sure, since they move with the share of exact exchange. The large cell moved about 95% of r²SCAN's levels and bindings by 0.09 eV or less, though it tends to move a layered host's further. Searching 61 defects again, with three times the random moves, found a lower state in HSE06 for 5 of them, by 0.2 to 0.5 eV, and at 7 of 183 stable charges.", "definitions": "The two parts are nearest neighbours of their kinds of site, and an interstitial lies beside its partner or on an atom beside it. A binding energy is the separate parts' energy less the pair's, so it's positive where they attract. At a fixed charge the parts share it in the cheapest way that their counted states allow, which may leave a hole (h⁺) or an electron (e⁻) to the crystal. At a given Fermi level each has its own stable charge, and electrons come and go at that level. A neutral defect is the lowest of its neutral state and its charged ones with their carriers given to the crystal, at the band's edge or self-trapped. Each charge has the lowest sites, shape and spin that were found for it, so a level may join states on unlike sites. Levels are thermodynamic. Stable charges, structures and unlabelled values are HSE06's. A level at or just beyond an edge is of a localised state, and may lie inside the real gap, above all where HSE06's is too narrow. Another functional's values are for the same charges, from its own valence band, and may lie outside its own gap. They're left out where no such state was obtained in it, or its lowest isn't counted. A state isn't counted if a carrier has over 30% of its weight spread on the far half of the atoms, so shallow, hydrogen-like levels are missing, and such a donor or acceptor shows as charged across the gap. Nor is one in which the host breaks down at an extreme charge, by joining its anions with more holes than the parts bring or by further atoms leaving their sites, though most that have a milder charge's shape do count, as do most pairs with v_O at +2. Such states weren't searched in full. A state's energy is its cell's less the perfect cell's, with its electrons exchanged at the valence band's top and no reservoir for its atoms. Its nearest atoms are in Å from its middle. An atom's moment is the spin in its share of the cell, which can be a neighbour's dangling bond's. A small v is a vacancy.", "notes_with_values_in_HSE06_unless_they_name_another_method": ["Some of these results are doubtful; see the notes after them."], "band_gap_eV": {"HSE06": 2.98, "PBE0": 3.68, "r2SCAN": 1.78}, "binding_energies": {"at_fixed_charge": [{"reaction": "Zn_Ga(+1) + v_Ga(0) + h⁺ → Zn_Ga–v_Ga(+2)", "doubt": "Undecided, since in HSE06 it would move by -0.6 eV with the rearranged states that aren't counted.", "binding_eV": {"HSE06": 1.82}}, {"reaction": "Zn_Ga(+1) + v_Ga(0) → Zn_Ga–v_Ga(+1)", "doubt": "Undecided, since in HSE06 it would move by -0.7 eV with the rearranged states that aren't counted.", "binding_eV": {"HSE06": 1.52, "PBE0": 1.53, "r2SCAN": 1.03}}, {"reaction": "Zn_Ga(0) + v_Ga(0) → Zn_Ga–v_Ga(0)", "doubt": "Undecided, since in HSE06 it would move by -0.7 eV with the rearranged states that aren't counted.", "binding_eV": {"HSE06": 1.16, "PBE0": 1.17, "r2SCAN": 0.79, "r2SCAN_in_the_large_cell": 0.83}}, {"reaction": "Zn_Ga(-1) + v_Ga(0) → Zn_Ga–v_Ga(-1)", "binding_eV": {"HSE06": 0.19, "PBE0": 0.2, "r2SCAN": 0.26, "r2SCAN_in_the_large_cell": 0.3}}, {"reaction": "Zn_Ga(-1) + v_Ga(-2) → Zn_Ga–v_Ga(-3)", "binding_eV": {"HSE06": -0.45, "PBE0": -0.45, "r2SCAN": -0.58, "r2SCAN_in_the_large_cell": -0.57}}, {"reaction": "Zn_Ga(-1) + v_Ga(-3) → Zn_Ga–v_Ga(-4)", "binding_eV": {"HSE06": -1.22, "PBE0": -1.21, "r2SCAN": -1.2, "r2SCAN_in_the_large_cell": -1.17}}], "by_fermi_level_in_HSE06": [{"fermi_level": "the valence band's top", "reaction": "Zn_Ga(+1) + v_Ga(0) → Zn_Ga–v_Ga(+2) + e⁻", "doubt": "Undecided, since in HSE06 it would move by -0.4 eV with the rearranged states that aren't counted.", "binding_eV": {"HSE06": 1.82}}, {"fermi_level": "mid-gap", "reaction": "Zn_Ga(-1) + v_Ga(0) → Zn_Ga–v_Ga(0) + e⁻", "binding_eV": {"HSE06": 0.28}}, {"fermi_level": "the conduction band's bottom", "reaction": "Zn_Ga(-1) + v_Ga(-3) → Zn_Ga–v_Ga(-4)", "binding_eV": {"HSE06": -1.22}}], "between_neutral_defects_in_HSE06": {"binding_eV": {"HSE06": 1.16}, "with_their_carriers_in_the_crystal": []}}, "stable_charges_in_HSE06": [2, 1, 0, -1, -3, -4], "charge_transition_levels": [{"transition": "(+2/+1)", "above_valence_band_eV": {"HSE06": 0.29, "r2SCAN": -0.07, "r2SCAN_in_the_large_cell": -0.1}, "below_conduction_band_in_HSE06_eV": 2.69}, {"transition": "(+1/0)", "above_valence_band_eV": {"HSE06": 0.41, "PBE0": 0.79, "r2SCAN": 0.13, "r2SCAN_in_the_large_cell": 0.06}, "below_conduction_band_in_HSE06_eV": 2.57}, {"transition": "(0/-1)", "above_valence_band_eV": {"HSE06": 1.58, "PBE0": 1.96, "r2SCAN": 0.74, "r2SCAN_in_the_large_cell": 0.73}, "below_conduction_band_in_HSE06_eV": 1.4}, {"transition": "(-1/-3)", "above_valence_band_eV": {"HSE06": 1.98, "PBE0": 2.37, "r2SCAN": 0.92, "r2SCAN_in_the_large_cell": 0.93}, "below_conduction_band_in_HSE06_eV": 1.0}, {"transition": "(-3/-4)", "above_valence_band_eV": {"HSE06": 2.38, "PBE0": 2.77, "r2SCAN": 1.6, "r2SCAN_in_the_large_cell": 1.58}, "below_conduction_band_in_HSE06_eV": 0.61}], "levels_of_metastable_charges_between": [{"transition": "(-1/-2)", "above_valence_band_eV": {"HSE06": 2.24, "r2SCAN": 0.92}, "below_conduction_band_in_HSE06_eV": 0.74}, {"transition": "(-2/-3)", "above_valence_band_eV": {"HSE06": 1.72, "r2SCAN": 0.91}, "below_conduction_band_in_HSE06_eV": 1.26}], "parts_alone": {"Zn_Ga": {"stable_charges_in_HSE06": [1, 0, -1], "charge_transition_levels": [{"transition": "(+1/0)", "above_valence_band_eV": {"HSE06": 0.05, "PBE0": 0.43, "r2SCAN": -0.11}, "below_conduction_band_in_HSE06_eV": 2.93}, {"transition": "(0/-1)", "above_valence_band_eV": {"HSE06": 0.61, "PBE0": 1.0, "r2SCAN": 0.21, "r2SCAN_in_the_large_cell": 0.2}, "below_conduction_band_in_HSE06_eV": 2.37}]}, "v_Ga": {"stable_charges_in_HSE06": [0, -3], "charge_transition_levels": [{"transition": "(0/-3)", "above_valence_band_eV": {"HSE06": 1.64, "PBE0": 2.03, "r2SCAN": 0.66, "r2SCAN_in_the_large_cell": 0.66}, "below_conduction_band_in_HSE06_eV": 1.34}], "levels_of_metastable_charges_between": [{"transition": "(0/-1)", "above_valence_band_eV": {"HSE06": 1.85, "PBE0": 2.24, "r2SCAN": 0.33, "r2SCAN_in_the_large_cell": 0.33}, "below_conduction_band_in_HSE06_eV": 1.13}, {"transition": "(-1/-2)", "above_valence_band_eV": {"HSE06": 1.47, "PBE0": 1.85, "r2SCAN": 0.66, "r2SCAN_in_the_large_cell": 0.66}, "below_conduction_band_in_HSE06_eV": 1.51}, {"transition": "(-2/-3)", "above_valence_band_eV": {"HSE06": 1.61, "PBE0": 2.0, "r2SCAN": 0.99, "r2SCAN_in_the_large_cell": 0.98}, "below_conduction_band_in_HSE06_eV": 1.37}]}}, "states": [{"method": "HSE06", "charge": 2, "stable_for_fermi_levels_eV": [0.0, 0.29], "net_spin_μB": 4, "structure": "One Zn lies 0.67 Å from a 5-fold site of Ga, with 4 O at 1.85 to 2.33 Å. Of the host's other atoms, these have drawn together: O–O from 2.15 to 1.19 Å. Of the host's other atoms, these have drawn apart: Zn–O from 1.98 to 2.72 Å, O–O from 1.89 to 2.70 Å, O–Zn from 1.98 to 2.76 Å, O–O from 1.89 to 2.74 Å and O–O from 1.94 to 2.62 Å. Its largest moments, in μB, are 1.01 on O, 0.89 on O, 0.85 on O, 0.62 on O and 0.24 on O.", "energy_eV": {"HSE06": 4258.639}, "of_which_Kumagai_Oba_correction_eV": 0.252, "nearest_atoms": ["Zn 0.00 0.00 0.00", "O 0.48 0.27 1.77", "O -1.18 1.28 -0.78", "O 0.50 -1.67 -0.79", "O 1.69 0.95 -1.30", "O 1.36 0.78 -2.43", "Zn -2.88 0.27 -0.28", "Zn -1.21 -2.67 -0.27", "O 3.77 -1.69 -0.56", "O 3.99 0.01 -2.31", "O 2.16 1.24 -4.88"], "next_state_found": {"method": "HSE06", "higher_by_eV": {"HSE06": 0.11}, "net_spin_μB": 4, "structure": "One Zn lies 0.65 Å from a 5-fold site of Ga, with 4 O at 1.85 to 2.36 Å. A 5-fold site of Ga is empty, 3.69 Å from the Zn. Of the host's other atoms, these have drawn together: O–O from 2.61 to 1.19 Å. Of the host's other atoms, these have drawn apart: Zn–O from 1.98 to 2.83 Å, Zn–O from 1.98 to 2.81 Å, O–Zn from 1.98 to 2.82 Å and O–Zn from 1.98 to 2.79 Å. Its largest moments, in μB, are 0.99 on O, 0.88 on O, 0.70 on O, 0.67 on O and 0.10 on O."}}, {"method": "HSE06", "charge": 1, "stable_for_fermi_levels_eV": [0.29, 0.41], "net_spin_μB": 3, "structure": "One Zn lies 0.63 Å from a 5-fold site of Ga, with 4 O at 1.85 to 2.36 Å. A 5-fold site of Ga is empty, 3.68 Å from the Zn. Of the host's other atoms, these have drawn together: O–O from 2.61 to 1.19 Å. Of the host's other atoms, these have drawn apart: Zn–O from 1.98 to 2.80 Å, Zn–O from 1.98 to 2.78 Å, O–Zn from 1.98 to 2.84 Å and O–Zn from 1.98 to 2.76 Å. Its largest moments, in μB, are 0.98 on O, 0.89 on O and 0.68 on O.", "energy_eV": {"HSE06": 4258.933}, "of_which_Kumagai_Oba_correction_eV": 0.017, "nearest_atoms": ["Zn -1.05 -0.60 1.39", "O 0.17 0.10 -1.13", "O 0.58 0.33 -0.03", "O -0.60 -0.35 3.17", "O -2.26 0.66 0.63", "O -0.57 -2.29 0.62", "O 1.10 0.61 -3.48", "O 2.90 -0.59 -0.93", "O 1.01 2.81 -0.91", "Zn -3.95 -0.36 1.12", "Zn -2.28 -3.29 1.12"], "next_state_found": {"method": "HSE06", "higher_by_eV": {"HSE06": 1.94}, "net_spin_μB": 5, "structure": "One Zn lies on a 5-fold site of Ga, with 5 O at 1.95 to 2.21 Å. A 5-fold site of Ga is empty, 3.20 Å from the Zn. Its largest moments, in μB, are 0.95 on O, 0.91 on O, 0.82 on O, 0.81 on O and 0.41 on O."}}, {"method": "HSE06", "charge": 0, "stable_for_fermi_levels_eV": [0.41, 1.58], "net_spin_μB": 2, "structure": "One O lies between the sites, with 1 O at 1.19 Å. One Zn lies 0.62 Å from a 5-fold site of Ga, with 4 O at 1.85 to 2.37 Å. A 5-fold site of Ga is empty, 1.39 Å from the O and 3.66 Å from the Zn. A 4-fold site of O is empty, 1.04 Å from the O and 2.46 Å from the Zn. The two empty sites are 2.15 Å apart. Those two atoms are 2.37 Å apart. Of the host's other atoms, these have drawn together: Zn–O from 2.34 to 1.96 Å. Of the host's other atoms, these have drawn apart: Zn–O from 1.98 to 2.71 Å and O–Zn from 1.98 to 2.69 Å. Its largest moments, in μB, are 0.95 on O and 0.91 on O.", "energy_eV": {"HSE06": 4259.343}, "of_which_Kumagai_Oba_correction_eV": 0, "nearest_atoms": ["O 0.15 0.10 -0.28", "Zn -1.43 -0.83 1.22", "O -0.30 -0.16 -1.36", "O -1.00 -0.58 3.00", "O -0.97 -2.53 0.47", "O -2.65 0.43 0.48", "O 0.68 0.40 -3.66", "O 2.52 -0.77 -1.06", "Zn 2.59 -0.72 0.91", "O 0.61 2.59 -1.06", "Zn 0.67 2.63 0.90", "O 2.31 -0.51 2.85", "Zn -4.35 -0.59 0.97", "O 0.71 2.27 2.85", "Zn -2.68 -3.51 0.97"], "next_state_found": {"method": "HSE06", "higher_by_eV": {"HSE06": 0.22}, "net_spin_μB": 2, "structure": "One O lies 0.94 Å from a 5-fold site of Ga, with 1 O at 1.19 Å. One Zn lies on a 5-fold site of Ga, with 4 O at 1.89 to 2.00 Å. A 4-fold site of O is empty, 1.07 Å from the O and 2.28 Å from the Zn. Those two atoms are 2.97 Å apart. Of the host's other atoms, these have drawn together: In–O from 3.38 to 2.44 Å. Of the host's other atoms, these have drawn apart: O–In from 2.21 to 3.02 Å. Its largest moments, in μB, are 0.99 on O and 0.93 on O."}}, {"method": "HSE06", "charge": -1, "stable_for_fermi_levels_eV": [1.58, 1.98], "net_spin_μB": 1, "structure": "One O lies between the sites, with 1 O at 1.31 Å and 1 Zn at 2.04 Å. One Zn lies 0.45 Å from a 5-fold site of Ga, with 4 O at 1.87 to 2.04 Å. A 5-fold site of Ga is empty, 1.48 Å from the O and 3.51 Å from the Zn. A 4-fold site of O is empty, 1.32 Å from the O and 2.29 Å from the Zn. The two empty sites are 2.15 Å apart. Those two atoms are 2.04 Å apart. Of the host's other atoms, these have drawn together: Zn–O from 2.34 to 1.94 Å and Zn–O from 2.34 to 1.95 Å. Its largest moments, in μB, are 0.52 on O and 0.40 on O.", "energy_eV": {"HSE06": 4260.924}, "of_which_Kumagai_Oba_correction_eV": 0.282, "nearest_atoms": ["O -0.12 0.00 -0.34", "Zn -1.24 -0.77 1.20", "O -0.81 -0.48 -1.35", "O -0.96 -0.57 3.04", "O -0.94 -2.59 0.62", "O -2.65 0.46 0.62", "O 0.73 0.42 -3.63", "Zn 2.57 -0.69 0.93", "Zn 0.70 2.59 0.92", "O 2.55 -0.74 -1.02", "O 0.65 2.65 -1.03", "Zn -2.69 0.50 -1.56", "O 0.75 2.27 2.88", "O 2.35 -0.50 2.88", "Zn -0.92 -2.57 -1.53"], "next_state_found": {"method": "HSE06", "higher_by_eV": {"HSE06": 0.04}, "net_spin_μB": 1, "structure": "One O lies between the sites, with 1 O at 1.33 Å. One Zn lies 0.39 Å from a 5-fold site of Ga, with 5 O at 1.88 to 2.35 Å. A 5-fold site of Ga is empty, 1.13 Å from the O and 3.46 Å from the Zn. A 4-fold site of O is empty, 1.13 Å from the O and 2.42 Å from the Zn. The two empty sites are 1.87 Å apart. Those two atoms are 2.35 Å apart. Its largest moments, in μB, are 0.66 on O and 0.29 on O."}}, {"method": "HSE06", "charge": -2, "stable_for_fermi_levels_eV": null, "net_spin_μB": 0, "structure": "One Zn lies 0.41 Å from a 5-fold site of Ga, with 5 O at 1.90 to 2.44 Å. A 5-fold site of Ga is empty, 3.48 Å from the Zn. Of the host's other atoms, these have drawn together: Zn–O from 2.34 to 1.95 Å, O–O from 2.61 to 1.49 Å and Zn–O from 2.34 to 1.96 Å.", "energy_eV": {"HSE06": 4263.169}, "of_which_Kumagai_Oba_correction_eV": 0.874}, {"method": "HSE06", "charge": -3, "stable_for_fermi_levels_eV": [1.98, 2.38], "net_spin_μB": 1, "structure": "One Zn lies on a 5-fold site of Ga, with 5 O at 1.96 to 2.34 Å. A 5-fold site of Ga is empty, 3.36 Å from the Zn. Of the host's other atoms, these have drawn together: In–O from 3.38 to 2.49 Å. Its largest moments, in μB, are 0.86 on O.", "energy_eV": {"HSE06": 4264.889}, "of_which_Kumagai_Oba_correction_eV": 1.663, "nearest_atoms": ["Zn -0.82 1.47 0.03", "O 0.86 2.38 -0.41", "O -0.97 -0.46 -0.41", "O -0.84 1.39 2.03", "O -2.54 2.43 -0.30", "O 0.76 -1.46 2.08", "O 2.62 -0.43 -0.53", "O 0.87 -3.64 -0.43", "O -0.81 1.40 -2.31", "O 0.90 -1.45 -2.73"], "next_state_found": {"method": "HSE06", "higher_by_eV": {"HSE06": 0.17}, "net_spin_μB": 1, "structure": "One Zn lies on a 5-fold site of Ga, with 5 O at 1.92 to 2.15 Å. A 5-fold site of Ga is empty, 3.10 Å from the Zn. Of the host's other atoms, these have drawn together: In–O from 3.38 to 2.31 Å. Its largest moments, in μB, are 0.85 on O."}}, {"method": "HSE06", "charge": -4, "stable_for_fermi_levels_eV": [2.38, 2.98], "net_spin_μB": 0, "structure": "One Zn lies on a 5-fold site of Ga, with 4 O at 1.86 to 2.05 Å. A 5-fold site of Ga is empty, 3.28 Å from the Zn. Of the host's other atoms, these have drawn together: In–O from 3.38 to 2.38 Å and Zn–O from 2.34 to 1.91 Å.", "energy_eV": {"HSE06": 4267.266}, "of_which_Kumagai_Oba_correction_eV": 2.774, "nearest_atoms": ["Zn -0.82 1.42 0.06", "O -1.05 -0.34 -0.52", "O 0.80 2.41 -0.47", "O -0.84 1.46 2.04", "O -2.52 2.49 -0.36", "O 0.80 -1.41 2.08", "O 2.65 -0.37 -0.55", "O 0.88 -3.62 -0.46", "O 0.93 -1.39 -2.78", "O -0.76 1.54 -2.71", "Zn -0.81 -0.47 -2.42"], "next_state_found": {"method": "HSE06", "higher_by_eV": {"HSE06": 0.34}, "net_spin_μB": 0, "structure": "One Zn lies on a 5-fold site of Ga, with 5 O at 1.95 to 2.15 Å. A 5-fold site of Ga is empty, 2.94 Å from the Zn. Of the host's other atoms, these have drawn together: In–O from 3.38 to 2.25 Å."}}], "search": {"charges_tried": [-6, -5, -4, -3, -2, -1, 0, 1, 2, 3, 4], "r2SCAN_relaxations_in_the_small_cell": 585, "r2SCAN_relaxations_in_the_main_cell": 91, "HSE06_relaxations": 64}, "host_crystal": {"lattice": "relaxed in r²SCAN", "primitive_cell_Å": ["6.6339 0.0247 0.0277", "-1.6478 2.8541 0.0000", "1.6985 0.9806 8.6079"], "atoms_Å": ["Ga 1.6543 2.8578 0.0470", "In 1.6927 2.8800 5.5759", "Ga 0.0327 1.9216 2.4968", "O 1.6350 2.8467 2.2002", "O 0.0520 1.9327 0.3436", "O 6.6606 1.9428 4.4664", "O 5.0066 0.9878 6.7130", "Zn 1.6929 0.9774 8.5639", "In 5.0097 2.8923 5.5897", "Zn 3.3403 1.9285 2.5878", "O 5.0529 2.9173 2.3209", "O 3.2680 1.8868 0.2505", "O 3.3670 1.9440 4.5695", "O 1.6662 0.9620 6.5822"], "static_permittivity_in_r2SCAN_xx_yy_zz": [9.2, 9.1, 17.2], "supercells": {"small": {"atoms": 84, "nearest_image_Å": 9.9}, "main": {"atoms": 168, "nearest_image_Å": 13.2, "matrix": [[-2, -3, 1], [0, 3, -1], [-1, -3, -1]], "k_point": [0.147, 0.187, -0.292]}, "large": {"atoms": 336, "nearest_image_Å": 17.3}}}, "notes_on_the_results": {"notes_with_values_in_HSE06_unless_they_name_another_method": ["Zn_Ga–v_Ga(+2) has more bonds between the host's anions than at -4, so its further holes may be held by the rearranged host as much as by the defect.", "Zn_Ga–v_Ga(+2) has no site that counts as empty, since an atom has moved to within 1 Å of the vacancy's.", "Zn_Ga–v_Ga(+1) is metastable: in r²SCAN the same atoms are 0.13 eV lower as another defect, which isn't counted and wasn't itself searched. There: One O lies 0.75 Å from a 5-fold site of Ga, with 2 O at 1.41 to 1.48 Å. One Zn lies on a 5-fold site of Ga, with 4 O at 1.90 to 2.10 Å. A 4-fold site of O is empty, 1.96 Å from the O and 2.32 Å from the Zn. Those two atoms are 2.92 Å apart. Its largest moments, in μB, are 0.34 on O.", "Zn_Ga–v_Ga(+1) has more bonds between the host's anions than at -4, so its further holes may be held by the rearranged host as much as by the defect.", "Zn_Ga–v_Ga(0) has more of the host's atoms off their sites than at -4, so its further carriers may be held by the rearranged host as much as by the defect.", "Zn_Ga–v_Ga(-1) has more of the host's atoms off their sites than at -4, so its further carriers may be held by the rearranged host as much as by the defect.", "Zn_Ga–v_Ga(-4) has a charge correction of 2.8 eV, so its energy is less sure.", "Zn_Ga–v_Ga(-4) fits a point charge poorly, so its correction may be off by 0.2 eV, by a rough estimate.", "Zn_Ga–v_Ga(+1) has a state in which atoms of the host have joined or left their sites to take the further holes, which isn't counted. It would lie under the less positive charges for a Fermi level below 0.94 eV. The state that is given lies 0.53 eV above it.", "Zn_Ga–v_Ga(+2) has a state in which atoms of the host have joined or left their sites to take the further holes, which isn't counted. It would lie under the less positive charges for a Fermi level below 0.69 eV. The state that is given lies 0.67 eV above it.", "Zn_Ga–v_Ga(+3) has a state in which atoms of the host have joined or left their sites to take the further holes, which isn't counted. It would lie under the less positive charges for a Fermi level below 0.54 eV.", "v_Ga(0) has more of the host's atoms off their sites than at -3, so its further carriers may be held by the rearranged host as much as by the defect.", "v_Ga(-2) is metastable: in r²SCAN the same atoms are 0.20 eV lower as another defect, which isn't counted and wasn't itself searched. There: One Zn lies on a 5-fold site of Ga, with 5 O at 1.93 to 2.04 Å. A 5-fold site of Zn is empty, 3.12 Å from the Zn. Its largest moments, in μB, are 0.43 on O, 0.11 on O and 0.10 on Zn.", "In r²SCAN, at some Fermi levels, the atoms of v_Ga are lower as another defect of charge +1, which isn't counted. There: One O lies 0.59 Å from a 5-fold site of Ga, with 1 O at 1.28 Å. A 4-fold site of O is empty, 1.86 Å from the O. Its largest moments, in μB, are 0.96 on O, 0.43 on O, 0.23 on O and 0.23 on O.", "v_Ga(+1) has a state in which atoms of the host have joined or left their sites to take the further holes, which isn't counted. It would lie under the less positive charges for a Fermi level below 1.30 eV."]}, "run_times": ["search of many r²SCAN relaxations, four at a time, in the small cell, 15 runs (83 to 84 atoms): 505 to 3,836 s each on 16 vCPUs (AMD EPYC).", "r²SCAN relaxation, in the main cell, 94 runs: 84 to 692 s each on 8 vCPUs (AMD EPYC, Intel Xeon).", "HSE06 band edges, in the primitive cell (14 atoms): 20 s on 32 vCPUs (AMD EPYC).", "r²SCAN band edges, in the primitive cell, 2 runs (14 atoms): 8 to 75 s each on 32 vCPUs (AMD EPYC).", "HSE06 relaxation, in the main cell, 65 runs: 7 to 46 s each on one H100.", "r²SCAN relaxation, in the large cell: 64 s on 32 vCPUs (AMD EPYC).", "r²SCAN relaxation, in the large cell, 6 runs: 8 to 16 s each on one H100.", "PBE0 relaxation, in the main cell, 7 runs: 6 to 22 s each on one H100.", "PBE0 band edges, in the primitive cell (14 atoms): 19 s on 32 vCPUs (AMD EPYC)."]}